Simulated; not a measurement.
{"formula": "C4H6LiN3O6", "space_group": "P-1", "property": "electric field gradients and quadrupole couplings", "method": {"name": "r²SCAN+rVV10", "program": "dft", "known_error": "In our tests on 74 crystals, 83 quadrupole couplings of various elements lay typically 10% from the measured ones, and within 25% four times in five, though small ones can be far off."}, "notes": ["The gradients are for atoms at rest. Vzz is the tensor's principal value of largest size. A coupling is the size of eQVzz/h, for the isotope's tabulated quadrupole moment Q (Stone, IAEA, INDC(NDS)-0833, 2021). A site's number counts its element's sites in the structure's order.", "Our tests had no ²H, and no ¹⁴N in a molecule. Where water or a CH₃, NH₃ or NH₄ group turns, a measured coupling is an average, and can be far smaller.", "The remaining notes are on the crystal's structure and ground state.", "In a crystal of molecules, the gap in r²SCAN+rVV10 was typically 35 to 45% narrower than by G₀W₀ in our tests."], "caution": "Some of these results are doubtful; see the notes after them.", "structure": {"cell": {"a": 5.003, "b": 7.746, "c": 10.006, "alpha": 67.61, "beta": 77.72, "gamma": 87.35}, "sites": [["Li", "2i", 0.0117, 0.1694, 0.0146], ["C", "2i", -0.0031, 0.7398, 0.7256], ["C", "2i", 0.0817, 0.7054, 0.4691], ["C", "2i", 0.1223, 0.6715, 0.6193], ["C", "2i", 0.2294, 0.1348, 0.2673], ["O", "2i", 0.1241, 0.2025, 0.5686], ["O", "2i", 0.2148, 0.0752, 0.8616], ["O", "2i", 0.2314, 0.6964, 0.1101], ["O", "2i", 0.2529, 0.6421, 0.3906], ["O", "2i", 0.2935, 0.0918, 0.1588], ["O", "2i", 0.3567, 0.0729, 0.3772], ["N", "2i", 0.1208, 0.6697, 0.8418], ["N", "2i", 0.3143, 0.5618, 0.6804], ["N", "2i", 0.3119, 0.5607, 0.8148], ["H", "2i", 0.1882, 0.1268, 0.76], ["H", "2i", 0.2312, 0.6926, 0.209], ["H", "2i", 0.273, 0.1241, 0.4579], ["H", "2i", 0.3862, 0.6248, 0.089], ["H", "2i", 0.4017, 0.0303, 0.8554], ["H", "2i", 0.4565, 0.4864, 0.6363]], "relaxed_in": "r²SCAN+rVV10", "starting_structure": "a measured one from the Crystallography Open Database"}, "values": {"sites": {"Li": {"Vzz_1e21_V_per_m2": 0.108, "asymmetry": 0.87, "isotope": "7Li", "quadrupole_coupling_size_MHz": 0.104, "highest_NQR_line_MHz": 0.058}, "C1": {"Vzz_1e21_V_per_m2": -1.09, "asymmetry": 0.55}, "C2": {"Vzz_1e21_V_per_m2": 3.23, "asymmetry": 0.06}, "C3": {"Vzz_1e21_V_per_m2": -2.23, "asymmetry": 0.23}, "C4": {"Vzz_1e21_V_per_m2": 3.39, "asymmetry": 0.64}, "O1": {"Vzz_1e21_V_per_m2": -10.7, "asymmetry": 0.88, "isotope": "17O", "quadrupole_coupling_size_MHz": 6.6, "highest_NQR_line_MHz": 1.78}, "O2": {"Vzz_1e21_V_per_m2": -13.1, "asymmetry": 0.83, "isotope": "17O", "quadrupole_coupling_size_MHz": 8.1, "highest_NQR_line_MHz": 2.2}, "O3": {"Vzz_1e21_V_per_m2": -14.4, "asymmetry": 0.83, "isotope": "17O", "quadrupole_coupling_size_MHz": 8.9, "highest_NQR_line_MHz": 2.42}, "O4": {"Vzz_1e21_V_per_m2": -12.5, "asymmetry": 0.6, "isotope": "17O", "quadrupole_coupling_size_MHz": 7.73, "highest_NQR_line_MHz": 2.18}, "O5": {"Vzz_1e21_V_per_m2": -13.2, "asymmetry": 0.33, "isotope": "17O", "quadrupole_coupling_size_MHz": 8.2, "highest_NQR_line_MHz": 2.41}, "O6": {"Vzz_1e21_V_per_m2": 12.1, "asymmetry": 0.09, "isotope": "17O", "quadrupole_coupling_size_MHz": 7.51, "highest_NQR_line_MHz": 2.25}, "N1": {"Vzz_1e21_V_per_m2": -9.61, "asymmetry": 0.16, "Vzz_axis": "at 65° to its shortest bond (to N)", "isotope": "14N", "quadrupole_coupling_size_MHz": 4.75, "highest_NQR_line_MHz": 3.75}, "N2": {"Vzz_1e21_V_per_m2": 4.61, "asymmetry": 0.61, "Vzz_axis": "at 77° to the line to its nearest atom, an H", "isotope": "14N", "quadrupole_coupling_size_MHz": 2.28, "highest_NQR_line_MHz": 2.06}, "N3": {"Vzz_1e21_V_per_m2": -8.56, "asymmetry": 0.75, "Vzz_axis": "at 47° to its shortest bond (to N)", "isotope": "14N", "quadrupole_coupling_size_MHz": 4.23, "highest_NQR_line_MHz": 3.97}, "H1": {"Vzz_1e21_V_per_m2": 3.59, "asymmetry": 0.12, "isotope": "2H", "quadrupole_coupling_size_MHz": 0.248, "highest_NQR_line_MHz": 0.193}, "H2": {"Vzz_1e21_V_per_m2": 3.45, "asymmetry": 0.17, "isotope": "2H", "quadrupole_coupling_size_MHz": 0.238, "highest_NQR_line_MHz": 0.189}, "H3": {"Vzz_1e21_V_per_m2": 1.71, "asymmetry": 0.24, "isotope": "2H", "quadrupole_coupling_size_MHz": 0.118, "highest_NQR_line_MHz": 0.096}, "H4": {"Vzz_1e21_V_per_m2": 4.16, "asymmetry": 0.12, "isotope": "2H", "quadrupole_coupling_size_MHz": 0.287, "highest_NQR_line_MHz": 0.224}, "H5": {"Vzz_1e21_V_per_m2": 3.41, "asymmetry": 0.12, "isotope": "2H", "quadrupole_coupling_size_MHz": 0.236, "highest_NQR_line_MHz": 0.184}, "H6": {"Vzz_1e21_V_per_m2": 2.64, "asymmetry": 0.17, "isotope": "2H", "quadrupole_coupling_size_MHz": 0.183, "highest_NQR_line_MHz": 0.145}}}, "ground_state": {"method": "r²SCAN+rVV10", "program": "dft", "energy_above_hull_meV_per_atom": 149, "magnetic_order": "none"}, "notes_on_the_results": {"notes": ["By Löwdin's projections, N1's p orbital along the axis of Vzz holds 1.54 electrons, and the two across it 1.09 each on average; N2's p orbital along the axis of Vzz holds 1.09 electrons, and the two across it 1.37 each on average; N3's p orbital along the axis of Vzz holds 1.46 electrons, and the two across it 1.06 each on average. These counts move charge from anions to cations, so they compare only between sites with like neighbours, and to about 0.03 electron. In our tests such counts followed large changes of a gradient, but not always those of about 10%.", "Where the asymmetry is near 1, Vzz's sign and axis say little.", "The remaining notes are on the crystal's structure and ground state.", "Its volume ends 8% smaller than in the measured structure from which it began. The calculation leaves out thermal and zero-point expansion."]}, "run_times": {"this_property": ["r²SCAN+rVV10 single point with electric field gradients (40 atoms, 120 k-points): 17 s on 16 vCPUs (AMD EPYC).", "r²SCAN+rVV10 single point (40 atoms, 120 k-points): 34 s on 16 vCPUs (AMD EPYC).", "Together these used 14 vCPU-minutes."]}}